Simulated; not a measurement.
{"material": "monolayer WSe₂ on NbSe₂", "family": "contacts to monolayer semiconductors", "design": {"channel": "WSe2", "contact": "NbSe2", "face": null}, "system": "monolayer WSe₂ on NbSe₂", "channel": "WSe₂", "contact": "NbSe₂", "contact_structure": "2H", "contact_face": "(0001)", "method": "One unstrained sheet on a slab of the contact, relaxed in r²SCAN+rVV10 by our DFT code, with 0.1 eV of Gaussian smearing, from a structure that the learned potential PET-MAD had chosen and relaxed. The free sheet's HSE06 band edges, with spin–orbit shifts from r²SCAN in VASP, are placed by the electrostatic potential at the sheet's innermost atoms. The values are the cells' weighted mean.", "check_against_measurements": {"summary": "Against published spectra of 18 monolayers on clean conductors (such as those of Bruix et al.), hole barriers were 0.20 eV off (root mean square, and 0.64 at worst), and the change from one channel to another 0.13 eV off, while three monolayer transistors' electron barriers (Xing et al. and Liu et al.) were 0.16 to 0.63 eV under the calculated ones. The change from one contact to another is much less sure: in those spectra it was 0.23 eV off, no better than predicting no change (0.20), and in devices, mostly of thicker flakes that were calculated as one sheet, it was 0.34 eV off against 0.42, a gain that rests on one laboratory's series, with only 5 of 14 large calculated changes measured at half their size or more. One more measured contact gave no result, as its relaxation didn't settle. A later comparison, with one spectrum each of MoSSe, WSSe, PtTe₂, phosphorene, arsenene and PbI₂ (such as that of Sakano et al.), was worse: their hole barriers were 0.38 eV off (0.73 for phosphorene), and a change of channel 0.41 eV, against 0.73 for predicting none. Beyond those, only the dichalcogenides of Mo and W, PtSe₂, InSe and GaSe were compared. The other properties, the metallic compounds and most of the other contacts weren't.", "properties": {"electron barrier": {"bar": "missed, with an error of 0.23 eV in a change of contact in spectra, against 0.20 for predicting no change, though it met the bar in devices and, over all the spectra, for a change of channel", "least_change_taken_as_resolved": "0.45 eV"}, "hole barrier": {"bar": "missed, with an error of 0.23 eV in a change of contact in spectra, against 0.20 for predicting no change, though it met the bar in devices and, over all the spectra, for a change of channel", "least_change_taken_as_resolved": "0.45 eV"}}, "failed": {"a barrier's change between two contacts, against spectra": "an error in a change of 0.23 eV, against a bar of 0.40 and 0.20 for predicting no change, though it beat that against devices"}}, "limits": "This is an ideal, clean and static contact to an undoped sheet, unlike a metal that is evaporated straight onto one. The free sheet's edges are moved rigidly, which leaves out the contact's screening of the gap and the mixing of their states. Barriers read from transistors can be far lower. Only pure Fe, Co and Ni have spin, and no charge density wave is looked for, though a contact's free top layer can relax into one. The sheet can shift one thin slab's work function by up to about 0.3 eV.", "definitions": "The electron barrier is the sheet's conduction edge less the Fermi level, and the hole barrier the Fermi level less its valence edge. The spacing is between the two facing planes of atoms. The work of separation parts the two without letting either relax.", "free_sheet": {"structure": "2H", "lattice_A": [3.299, 3.299], "ionisation_energy_eV": 5.229, "electron_affinity_eV": 3.48}, "values": {"electron_barrier_eV": 1.833, "hole_barrier_eV": -0.083, "work_function_of_slab_underside_eV": 5.799, "vacuum_level_change_on_adding_sheet_eV": -0.473, "rigid_work_of_separation_J_per_m2": 0.31, "spacing_between_outer_planes_A": 3.417}, "cells": [{"contact_thickness": "2 layers", "contact_strains": [0.0005, 0.0005], "area_A2": 197.9, "weight": 1, "values": {"electron_barrier_eV": 1.833, "hole_barrier_eV": -0.083, "work_function_of_slab_underside_eV": 5.799, "vacuum_level_change_on_adding_sheet_eV": -0.473, "rigid_work_of_separation_J_per_m2": 0.31, "spacing_between_outer_planes_A": 3.417}, "largest_force_eV_per_A": 0.029, "structure_from_learned_potential": {"cell_A": [[-4.948, 14.284, 0.0], [-9.896, -11.427, 0.0], [0.0, 0.0, 30.478]], "symbols": ["W", "Se", "Se", "W", "Se", "Se", "W", "Se", "Se", "W", "Se", "Se", "W", "Se", "Se", "W", "Se", "Se", "W", "Se", "Se", "W", "Se", "Se", "W", "Se", "Se", "W", "Se", "Se", "W", "Se", "Se", "W", "Se", "Se", "W", "Se", "Se", "W", "Se", "Se", "W", "Se", "Se", "W", "Se", "Se", "W", "Se", "Se", "W", "Se", "Se", "W", "Se", "Se", "W", "Se", "Se", "W", "Se", "Se", "Se", "Se", "Se", "Se", "Se", "Se", "Se", "Se", "Se", "Se", "Se", "Se", "Se", "Se", "Se", "Se", "Se", "Se", "Se", "Nb", "Nb", "Nb", "Nb", "Nb", "Nb", "Nb", "Nb", "Nb", "Nb", "Nb", "Nb", "Nb", "Nb", "Nb", "Nb", "Nb", "Nb", "Nb", "Se", "Se", "Se", "Se", "Se", "Se", "Se", "Se", "Se", "Se", "Se", "Se", "Se", "Se", "Se", "Se", "Se", "Se", "Se", "Se", "Se", "Se", "Se", "Se", "Se", "Se", "Se", "Se", "Se", "Se", "Se", "Se", "Se", "Se", "Se", "Se", "Se", "Se", "Nb", "Nb", "Nb", "Nb", "Nb", "Nb", "Nb", "Nb", "Nb", "Nb", "Nb", "Nb", "Nb", "Nb", "Nb", "Nb", "Nb", "Nb", "Nb", "Se", "Se", "Se", "Se", "Se", "Se", "Se", "Se", "Se", "Se", "Se", "Se", "Se", "Se", "Se", "Se", "Se", "Se", "Se"], "positions_A": [[-20.198, -11.488, 21.81], [-20.198, -9.585, 23.476], [-20.196, -9.584, 20.143], [-21.848, -8.634, 21.81], [-21.847, -6.727, 23.474], [-21.848, -6.724, 20.153], [-23.501, -5.773, 21.811], [-23.496, -3.87, 23.475], [-23.492, -3.87, 20.142], [-25.144, -2.918, 21.809], [-25.146, -1.015, 23.475], [-25.149, -1.01, 20.146], [-18.548, -8.635, 21.812], [-18.547, -6.728, 23.475], [-18.546, -6.736, 20.145], [-20.195, -5.775, 21.811], [-20.195, -3.871, 23.476], [-20.189, -3.871, 20.144], [-21.846, -2.92, 21.81], [-21.847, -1.016, 23.476], [-21.847, -1.021, 20.144], [-23.496, -0.064, 21.811], [-23.494, 1.842, 23.474], [-23.488, 1.843, 20.152], [-16.9, -5.775, 21.809], [-16.899, -3.872, 23.475], [-16.9, -3.87, 20.142], [-18.548, -2.917, 21.81], [-18.548, -1.013, 23.476], [-18.549, -1.01, 20.144], [-20.2, -0.062, 21.81], [-20.196, 1.842, 23.476], [-20.195, 1.839, 20.142], [-21.843, 2.798, 21.812], [-21.846, 4.7, 23.478], [-21.846, 4.701, 20.142], [-15.249, -2.924, 21.811], [-15.249, -1.016, 23.474], [-15.248, -1.02, 20.153], [-16.901, -0.06, 21.811], [-16.898, 1.843, 23.476], [-16.89, 1.845, 20.146], [-18.549, 2.793, 21.809], [-18.55, 4.698, 23.475], [-18.553, 4.699, 20.148], [-20.201, 5.653, 21.811], [-20.197, 7.558, 23.474], [-20.19, 7.561, 20.147], [-11.953, -2.917, 21.812], [-11.95, -1.013, 23.476], [-11.946, -1.014, 20.143], [-13.598, -0.062, 21.81], [-13.598, 1.841, 23.476], [-13.598, 1.841, 20.143], [-15.247, 2.796, 21.812], [-15.249, 4.7, 23.478], [-15.249, 4.696, 20.142], [-16.899, 5.648, 21.812], [-16.896, 7.555, 23.475], [-16.893, 7.55, 20.147], [-18.545, 8.511, 21.811], [-18.547, 10.412, 23.478], [-18.543, 10.412, 20.142], [-9.642, -7.974, 16.706], [-6.53, -6.472, 16.702], [-9.375, -4.52, 16.7], [-12.245, -2.563, 16.703], [-6.251, -3.002, 16.702], [-9.134, -1.058, 16.686], [-11.987, 0.897, 16.702], [-3.139, -1.513, 16.7], [-5.996, 0.444, 16.709], [-8.863, 2.404, 16.701], [-11.721, 4.348, 16.683], [-0.009, -0.008, 16.702], [-2.863, 1.955, 16.695], [-5.739, 3.895, 16.696], [-8.602, 5.867, 16.699], [-2.621, 5.412, 16.696], [-5.478, 7.363, 16.706], [-8.335, 9.306, 16.703], [-5.213, 10.83, 16.683], [-8.518, -6.318, 15.034], [-5.387, -4.816, 15.046], [-8.247, -2.864, 15.036], [-11.127, -0.905, 15.03], [-5.126, -1.354, 15.034], [-7.988, 0.602, 15.039], [-10.856, 2.545, 15.029], [-2.002, 0.15, 15.038], [-4.87, 2.092, 15.037], [-7.729, 4.055, 15.037], [-10.594, 6.017, 15.034], [-8.781, -9.78, 15.036], [-1.732, 3.608, 15.036], [-4.613, 5.565, 15.036], [-7.471, 7.511, 15.033], [-11.379, -4.368, 15.038], [-4.341, 9.014, 15.037], [-7.218, 10.969, 15.035], [-13.974, 1.054, 15.029], [-9.641, -7.975, 13.372], [-6.517, -6.466, 13.377], [-9.383, -4.514, 13.375], [-12.247, -2.566, 13.373], [-6.253, -3.015, 13.377], [-9.12, -1.057, 13.379], [-11.986, 0.897, 13.365], [-3.13, -1.508, 13.375], [-5.998, 0.446, 13.373], [-8.857, 2.4, 13.374], [-11.727, 4.357, 13.377], [-0.009, -0.003, 13.373], [-2.87, 1.952, 13.378], [-5.734, 3.902, 13.377], [-8.6, 5.858, 13.373], [-2.614, 5.408, 13.377], [-5.475, 7.364, 13.373], [-8.344, 9.315, 13.376], [-5.216, 10.82, 13.378], [-10.504, -6.165, 10.326], [-7.379, -4.661, 10.326], [-10.244, -2.706, 10.326], [-13.108, -0.752, 10.326], [-7.118, -1.203, 10.326], [-9.983, 0.752, 10.326], [-12.848, 2.706, 10.326], [-3.993, 0.301, 10.326], [-6.858, 2.255, 10.326], [-9.723, 4.21, 10.326], [-7.639, -8.119, 10.326], [-0.868, 1.804, 10.326], [-3.733, 3.759, 10.326], [-6.598, 5.714, 10.326], [-9.462, 7.668, 10.326], [-3.472, 7.217, 10.326], [-6.337, 9.172, 10.326], [-4.254, -3.158, 10.326], [-6.077, 12.63, 10.326], [-8.507, -6.315, 8.671], [-5.382, -4.812, 8.671], [-8.247, -2.857, 8.671], [-11.112, -0.902, 8.671], [-5.122, -1.353, 8.671], [-7.986, 0.601, 8.671], [-10.851, 2.556, 8.671], [-1.997, 0.15, 8.671], [-4.861, 2.105, 8.671], [-7.726, 4.06, 8.671], [-10.591, 6.014, 8.671], [-8.768, -9.773, 8.671], [-1.736, 3.609, 8.671], [-4.601, 5.563, 8.671], [-7.466, 7.518, 8.671], [-11.372, -4.36, 8.671], [-4.34, 9.022, 8.671], [-7.205, 10.976, 8.671], [-13.976, 1.052, 8.671], [-10.504, -6.165, 7.0], [-7.379, -4.661, 7.0], [-10.244, -2.706, 7.0], [-13.108, -0.752, 7.0], [-7.118, -1.203, 7.0], [-9.983, 0.752, 7.0], [-12.848, 2.706, 7.0], [-3.993, 0.301, 7.0], [-6.858, 2.255, 7.0], [-9.723, 4.21, 7.0], [-7.639, -8.119, 7.0], [-0.868, 1.804, 7.0], [-3.733, 3.759, 7.0], [-6.598, 5.714, 7.0], [-9.462, 7.668, 7.0], [-3.472, 7.217, 7.0], [-6.337, 9.172, 7.0], [-4.254, -3.158, 7.0], [-6.077, 12.63, 7.0]]}, "structure_after_dft": {"cell_A": [[-4.948, 14.284, 0.0], [-9.896, -11.427, 0.0], [0.0, 0.0, 30.478]], "symbols": ["W", "Se", "Se", "W", "Se", "Se", "W", "Se", "Se", "W", "Se", "Se", "W", "Se", "Se", "W", "Se", "Se", "W", "Se", "Se", "W", "Se", "Se", "W", "Se", "Se", "W", "Se", "Se", "W", "Se", "Se", "W", "Se", "Se", "W", "Se", "Se", "W", "Se", "Se", "W", "Se", "Se", "W", "Se", "Se", "W", "Se", "Se", "W", "Se", "Se", "W", "Se", "Se", "W", "Se", "Se", "W", "Se", "Se", "Se", "Se", "Se", "Se", "Se", "Se", "Se", "Se", "Se", "Se", "Se", "Se", "Se", "Se", "Se", "Se", "Se", "Se", "Se", "Nb", "Nb", "Nb", "Nb", "Nb", "Nb", "Nb", "Nb", "Nb", "Nb", "Nb", "Nb", "Nb", "Nb", "Nb", "Nb", "Nb", "Nb", "Nb", "Se", "Se", "Se", "Se", "Se", "Se", "Se", "Se", "Se", "Se", "Se", "Se", "Se", "Se", "Se", "Se", "Se", "Se", "Se", "Se", "Se", "Se", "Se", "Se", "Se", "Se", "Se", "Se", "Se", "Se", "Se", "Se", "Se", "Se", "Se", "Se", "Se", "Se", "Nb", "Nb", "Nb", "Nb", "Nb", "Nb", "Nb", "Nb", "Nb", "Nb", "Nb", "Nb", "Nb", "Nb", "Nb", "Nb", "Nb", "Nb", "Nb", "Se", "Se", "Se", "Se", "Se", "Se", "Se", "Se", "Se", "Se", "Se", "Se", "Se", "Se", "Se", "Se", "Se", "Se", "Se"], "positions_A": [[-20.197, -11.488, 21.783], [-20.199, -9.585, 23.449], [-20.198, -9.584, 20.114], [-21.848, -8.634, 21.783], [-21.848, -6.727, 23.45], [-21.851, -6.721, 20.132], [-23.502, -5.771, 21.786], [-23.496, -3.869, 23.452], [-23.492, -3.867, 20.117], [-25.143, -2.917, 21.784], [-25.148, -1.013, 23.451], [-25.152, -1.009, 20.119], [-18.549, -8.636, 21.784], [-18.547, -6.731, 23.451], [-18.548, -6.736, 20.118], [-20.193, -5.776, 21.786], [-20.193, -3.872, 23.453], [-20.188, -3.872, 20.121], [-21.843, -2.922, 21.787], [-21.849, -1.017, 23.453], [-21.851, -1.022, 20.122], [-23.498, -0.065, 21.787], [-23.493, 1.844, 23.45], [-23.486, 1.843, 20.132], [-16.901, -5.775, 21.784], [-16.9, -3.872, 23.452], [-16.904, -3.87, 20.117], [-18.546, -2.914, 21.787], [-18.549, -1.011, 23.453], [-18.551, -1.006, 20.122], [-20.201, -0.063, 21.786], [-20.195, 1.842, 23.452], [-20.195, 1.838, 20.116], [-21.839, 2.798, 21.786], [-21.847, 4.701, 23.452], [-21.847, 4.703, 20.115], [-15.249, -2.927, 21.786], [-15.248, -1.017, 23.45], [-15.252, -1.023, 20.132], [-16.899, -0.059, 21.787], [-16.896, 1.845, 23.451], [-16.891, 1.845, 20.118], [-18.547, 2.792, 21.784], [-18.552, 4.698, 23.451], [-18.557, 4.699, 20.126], [-20.201, 5.656, 21.787], [-20.196, 7.561, 23.451], [-20.192, 7.565, 20.126], [-11.953, -2.916, 21.785], [-11.949, -1.012, 23.45], [-11.948, -1.014, 20.114], [-13.598, -0.063, 21.783], [-13.598, 1.841, 23.45], [-13.6, 1.841, 20.114], [-15.245, 2.795, 21.784], [-15.25, 4.698, 23.452], [-15.251, 4.697, 20.115], [-16.899, 5.646, 21.786], [-16.894, 7.553, 23.451], [-16.893, 7.548, 20.125], [-18.541, 8.51, 21.787], [-18.546, 10.413, 23.452], [-18.545, 10.412, 20.115], [-9.635, -7.97, 16.758], [-6.527, -6.448, 16.724], [-9.357, -4.509, 16.657], [-12.243, -2.555, 16.688], [-6.228, -3.006, 16.722], [-9.144, -1.043, 16.7], [-11.983, 0.9, 16.736], [-3.132, -1.514, 16.651], [-5.991, 0.453, 16.748], [-8.854, 2.403, 16.693], [-11.714, 4.329, 16.69], [0.007, 0.0, 16.7], [-2.876, 1.973, 16.69], [-5.709, 3.91, 16.696], [-8.604, 5.877, 16.655], [-2.616, 5.392, 16.692], [-5.467, 7.365, 16.752], [-8.342, 9.303, 16.722], [-5.186, 10.847, 16.699], [-8.508, -6.396, 15.038], [-5.383, -4.818, 15.051], [-8.192, -2.774, 15.044], [-11.137, -0.87, 15.034], [-5.198, -1.322, 15.036], [-7.939, 0.564, 15.044], [-10.858, 2.507, 15.034], [-1.976, 0.196, 15.041], [-4.913, 2.073, 15.037], [-7.691, 4.036, 15.04], [-10.688, 6.026, 15.044], [-8.775, -9.708, 15.044], [-1.668, 3.581, 15.038], [-4.61, 5.619, 15.038], [-7.399, 7.568, 15.038], [-11.403, -4.382, 15.042], [-4.408, 8.993, 15.044], [-7.158, 10.887, 15.044], [-13.942, 1.067, 15.035], [-9.634, -7.973, 13.333], [-6.513, -6.446, 13.371], [-9.364, -4.502, 13.428], [-12.247, -2.554, 13.402], [-6.235, -3.02, 13.371], [-9.13, -1.044, 13.373], [-11.983, 0.9, 13.345], [-3.122, -1.513, 13.434], [-5.994, 0.454, 13.341], [-8.853, 2.399, 13.396], [-11.72, 4.341, 13.381], [0.01, 0.003, 13.39], [-2.884, 1.971, 13.386], [-5.707, 3.917, 13.38], [-8.607, 5.868, 13.431], [-2.61, 5.387, 13.386], [-5.465, 7.367, 13.339], [-8.351, 9.314, 13.371], [-5.192, 10.835, 13.373], [-10.504, -6.165, 10.346], [-7.379, -4.661, 10.346], [-10.244, -2.706, 10.346], [-13.108, -0.752, 10.346], [-7.118, -1.203, 10.346], [-9.983, 0.752, 10.346], [-12.848, 2.706, 10.346], [-3.993, 0.301, 10.346], [-6.858, 2.255, 10.346], [-9.723, 4.21, 10.346], [-7.639, -8.119, 10.346], [-0.868, 1.804, 10.346], [-3.733, 3.759, 10.346], [-6.598, 5.714, 10.346], [-9.462, 7.668, 10.346], [-3.472, 7.217, 10.346], [-6.337, 9.172, 10.346], [-4.254, -3.158, 10.346], [-6.077, 12.63, 10.346], [-8.507, -6.315, 8.692], [-5.382, -4.812, 8.692], [-8.247, -2.857, 8.692], [-11.112, -0.902, 8.692], [-5.122, -1.353, 8.692], [-7.986, 0.601, 8.692], [-10.851, 2.556, 8.692], [-1.997, 0.15, 8.692], [-4.861, 2.105, 8.692], [-7.726, 4.06, 8.692], [-10.591, 6.014, 8.692], [-8.768, -9.773, 8.692], [-1.736, 3.609, 8.692], [-4.601, 5.563, 8.692], [-7.466, 7.518, 8.692], [-11.372, -4.36, 8.692], [-4.34, 9.022, 8.692], [-7.205, 10.976, 8.692], [-13.976, 1.052, 8.692], [-10.504, -6.165, 7.02], [-7.379, -4.661, 7.02], [-10.244, -2.706, 7.02], [-13.108, -0.752, 7.02], [-7.118, -1.203, 7.02], [-9.983, 0.752, 7.02], [-12.848, 2.706, 7.02], [-3.993, 0.301, 7.02], [-6.858, 2.255, 7.02], [-9.723, 4.21, 7.02], [-7.639, -8.119, 7.02], [-0.868, 1.804, 7.02], [-3.733, 3.759, 7.02], [-6.598, 5.714, 7.02], [-9.462, 7.668, 7.02], [-3.472, 7.217, 7.02], [-6.337, 9.172, 7.02], [-4.254, -3.158, 7.02], [-6.077, 12.63, 7.02]]}}], "notes_on_the_results": {"notes": ["the contact's top layer has distorted, by up to 0.10 Å, as in a charge density wave that fits this cell or by the sheet's pull, while the slab's bottom was held flat, so the barriers and the step in the vacuum level include any change that this makes in the contact", "in the slab's own method the sheet's valence edge lies at −0.04 eV from the Fermi level, so with 0.1 eV of smearing holes enter that band and hold the Fermi level there; the hole barrier uses HSE06's edge with its spin–orbit shift, which lies at +0.12 eV from that one"]}, "run_times": ["starting structure from the learned potential PET-MAD (177 atoms): 54 s on 16 vCPUs (AMD EPYC).", "r²SCAN+rVV10 relaxation in our DFT code, 2 runs (177 atoms): 2,088 to 5,652 s each on 60 vCPUs (AMD EPYC).", "r²SCAN+rVV10 single point in our DFT code (177 atoms): 623 s on 60 vCPUs (Intel Xeon).", "r²SCAN+rVV10 single points on the whole and its two parts in our DFT code (177 atoms): 568 s on 60 vCPUs (AMD EPYC)."]}